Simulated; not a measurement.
{"formula": "Ag2Bi2O2SeS", "space_group": "P4mm", "property": "Raman spectrum", "method": {"name": "harmonic modes at Γ, from force constants, Born charges and Raman tensors by perturbation theory in r²SCAN, with Placzek's formula for a powder's areas at 532 nm and 300 K, off resonance", "program": "The DFT code, with our own scripts for the modes, their symmetries and their areas", "known_error": "In our tests on 40 insulators, half of 110 measured Raman lines were met within 1.4%, and nine in ten within 7%; the line of largest area was the one that is measured strongest in 8 of 10 crystals (whose spectra we took from memory), and no efficiency was set against a measured one."}, "notes": ["Strongest means of largest area. Widths aren't calculated, and a narrow line may stand taller.", "Only a few kinds of bond are examined in naming a mode's motion, so it may also stretch others.", "The vibrations are calculated without spin–orbit coupling, which can shift them with such heavy atoms.", "Stability away from Γ wasn't calculated.", "The remaining notes are on the crystal's structure and ground state.", "The ground state's two gaps alone don't show whether spin–orbit coupling has inverted the bands.", "r²SCAN puts Cu's and Ag's filled d levels too high, so such a compound's gap is typically 0.6 to 1.1 eV too narrow, and can close.", "With spin–orbit coupling a gap in r²SCAN is usually too narrow, unless the bands are inverted, so it needn't be nearer the real one than the gap without."], "caution": "Some of these results are doubtful; see the notes after them.", "structure": {"cell": {"a": 3.967, "c": 9.389}, "sites": [["Ag", "2c", 0.5, 0, 0], ["Bi", "1a", 0, 0, 0.356], ["Bi", "1b", 0.5, 0.5, 0.6194], ["O", "2c", 0.5, 0, 0.4865], ["Se", "1a", 0, 0, 0.7914], ["S", "1b", 0.5, 0.5, 0.1914]], "relaxed_in": "r²SCAN", "starting_structure": "a calculated one from the Open Quantum Materials Database"}, "values": {"lines_allowed_by_symmetry": 14, "strongest_line_cm-1": 54, "strongest_line_percent_of_area": 64, "strongest_line_efficiency_1e-9_per_cm_per_sr": 19000, "total_efficiency_1e-9_per_cm_per_sr": 30000, "lines": [{"frequency_cm-1": 9, "symmetry": "E", "area_percent_of_strongest": null, "kinetic_energy_and_motion": "Se 42%, Bi 29%, S 26%"}, {"frequency_cm-1": 32, "symmetry": "E", "area_percent_of_strongest": null, "kinetic_energy_and_motion": "Ag 71%, Bi 16%"}, {"frequency_cm-1": 54, "symmetry": "E", "area_percent_of_strongest": 100, "kinetic_energy_and_motion": "Bi 97%"}, {"frequency_cm-1": 58, "symmetry": "B1", "area_percent_of_strongest": 7, "kinetic_energy_and_motion": "Ag 100%"}, {"frequency_cm-1": 79, "symmetry": "A1", "area_percent_of_strongest": "<1", "kinetic_energy_and_motion": "Bi 42%, Ag 38%"}, {"frequency_cm-1": 113, "symmetry": "E", "area_percent_of_strongest": 27, "kinetic_energy_and_motion": "S 42%, Ag 27%, Se 27%"}, {"frequency_cm-1": 138, "symmetry": "A1", "area_percent_of_strongest": "<1", "kinetic_energy_and_motion": "Se 56%, Ag 29%"}, {"frequency_cm-1": 150, "symmetry": "A1", "area_percent_of_strongest": "<1", "kinetic_energy_and_motion": "Bi 90%"}, {"frequency_cm-1": 151, "symmetry": "E", "area_percent_of_strongest": 2, "kinetic_energy_and_motion": "Ag 73%, S 17%"}, {"frequency_cm-1": 222, "symmetry": "A1", "area_percent_of_strongest": 6, "kinetic_energy_and_motion": "S 78%, Se 16%"}, {"frequency_cm-1": 249, "symmetry": "E", "area_percent_of_strongest": "<1", "kinetic_energy_and_motion": "O 88%; stretches Bi–O"}, {"frequency_cm-1": 361, "symmetry": "B1", "area_percent_of_strongest": 3, "kinetic_energy_and_motion": "O 100%; stretches Bi–O"}, {"frequency_cm-1": 406, "symmetry": "E", "area_percent_of_strongest": 7, "kinetic_energy_and_motion": "O 100%; stretches Bi–O"}, {"frequency_cm-1": 428, "symmetry": "A1", "area_percent_of_strongest": "<1", "kinetic_energy_and_motion": "O 89%; stretches Bi–O"}], "optical_modes_by_where_symmetry_allows_them": {"Raman": "2B1", "Raman and infrared": "5A1 + 7E"}, "mean_electronic_permittivity": 10.36}, "ground_state": {"method": "r²SCAN", "program": "dft", "energy_above_hull_meV_per_atom": 6, "magnetic_order": "none"}, "notes_on_the_results": {"notes": ["Its lines under 50 cm⁻¹ aren't counted among the strongest, in the shares or in the efficiencies. They lie close to the laser's own line, and their areas go nearly as the inverse square of an unsure frequency. As calculated, and in percent of the strongest line above 50 cm⁻¹, those areas are 141 at 9 and 2 at 32 cm⁻¹.", "For the three strongest lines above 50 cm⁻¹, the sites with at least 15% of the kinetic energy are: Bi2 (58%) and Bi1 (39%) in the E line at 54 cm⁻¹; S (42%), Ag (27%) and Se (27%) in the E line at 113 cm⁻¹; Ag (100%) in the B1 line at 58 cm⁻¹. An element's sites are numbered in the structure's order.", "With a least direct gap of only 1.04 eV in r²SCAN, the Raman strengths are rough, and in our test a gap of 1.2 eV gave ZnO the wrong strongest line. They grow fast as a gap narrows, so any error in the gap shows in them, and a laser of 2.33 eV that is near the real gap, or above it, gives other strengths, by resonance.", "The lowest frequency is too near zero to tell whether the crystal would distort, since for such a vibration a real one under 20 cm⁻¹ can't be told from an imaginary one.", "The polar mode at 9 cm⁻¹ is so soft that a small error in the forces would move it far.", "Polar modes are given at their transverse frequencies, with only the Raman area that is scattered within about 15 cm⁻¹ of those. Their longitudinal and oblique waves scatter at other frequencies, up to 494 cm⁻¹, and are left out of the lines, the total and the shares."]}, "run_times": {"this_property": ["r²SCAN DFPT Γ-point phonons, permittivity and Born charges with their ground state (8 atoms, 144 k-points, further k-points of its own for the field's response): 77 s on 16 vCPUs (Intel Xeon).", "r²SCAN DFPT Γ-point phonons with their ground state (8 atoms, 588 k-points): 76 s on 16 vCPUs (Intel Xeon).", "r²SCAN DFPT Raman tensors and χ⁽²⁾ with their ground state (8 atoms, 108 k-points, 605-point k-mesh for the density and further k-points of its own for the field's response): 1.7 min on 16 vCPUs (AMD EPYC).", "Together these used 68 vCPU-minutes."]}}